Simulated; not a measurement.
{"formula": "NiGaCr4Se8", "space_group": "F-43m", "property": "lattice thermal conductivity", "of": {"temperature_K": 300}, "method": {"name": "the phonons' Boltzmann equation with three-phonon, four-phonon and isotope scattering but none by spins, and wave-like tunnelling between branches, on forces from r²SCAN", "program": "The DFT code, phono3py 4.13 and FourPhonon 1.3, with our own scripts for the force constants", "known_error": "In our test of r²SCAN near 300 K on 44 crystals that are bonded in three dimensions, it lay typically 13% above single crystals' measured values and 50% above polycrystals', and one in ten was off by a factor of 2. None of those was a metal or a magnet, or held hydrogen."}, "notes": ["The conductivity is a mean over directions, for the perfect lattice as it is at 0 K, whether or not that survives to this temperature.", "The strongest bonds set the cubic forces' share, which says little of a loosely held atom.", "The carriers' medians are weighted by the heat that each mode carries, and that of the free path needn't be the product of the other two. These medians follow whichever modes still carry the heat, so more scattering can raise them.", "Branches are counted from the lowest at each wavevector.", "The phonons' mesh has 729 wavevectors, and a listed mode's share of the heat is that of all its equivalent wavevectors together. The modes nearest Γ also stand for the longer waves that the mesh misses, so their shares, and those of the lowest frequencies, depend on the mesh.", "Tunnelling between branches is in the conductivity, and is left out of the shares of the heat and of the medians.", "The crystal is taken as perfectly ordered, and any mixing of its elements on one kind of site, as in a solid solution, would usually lower the conductivity, and greatly if their masses differ widely.", "An element's sites are numbered in the order in which the structure lists them.", "The heat capacity and the diffusivity too are the vibrations' alone.", "Wavevectors q are in the reciprocal axes of the conventional cell.", "The remaining notes are on the crystal's structure and ground state.", "r²SCAN's large moments can open a gap in a chalcogenide or pnictide of Fe, Co or Ni that is really a metal, as FeSe is, though a real gap may also be over twice as wide.", "r²SCAN can choose the wrong magnetic order, or give one to a crystal that really has none."], "caution": "Some of these results are doubtful; see the notes after them.", "structure": {"cell": {"a": 10.452}, "sites": [["Ni", "4a", 0, 0, 0], ["Ga", "4c", 0.25, 0.25, 0.25], ["Cr", "16e", 0.6301, 0.6301, 0.6301], ["Se", "16e", 0.3843, 0.3843, 0.3843], ["Se", "16e", 0.8699, 0.8699, 0.8699]], "relaxed_in": "r²SCAN", "starting_structure": "a guess, made by putting other elements into another crystal's structure, and relaxing or resizing it with learned potentials"}, "values": {"conductivity_W_per_m_K": 10, "isotopically_pure_conductivity_W_per_m_K": 10, "conductivity_in_100_nm_grains_W_per_m_K": 5.1, "frequency_below_which_heat_is_carried_in_100_nm_grains_cm-1": {"50%": 66, "90%": 131}, "percent_of_heat_by_the_lowest_three_branches_in_100_nm_grains": 64, "lattice_thermal_diffusivity_mm2_per_s": 5.3, "isochoric_heat_capacity_MJ_per_m3_K": 1.9, "heat_carriers": {"median_free_path_nm": 91, "median_speed_km_per_s": 2.4, "median_lifetime_ps": 33, "percent_of_heat_capacity_that_carries_half_the_heat": 0.98}, "frequency_below_which_heat_is_carried_cm-1": {"50%": 48, "90%": 110}, "percent_of_heat_by_frequency_cm-1": {"0 to 20": 13, "20 to 40": 27, "40 to 60": 25, "60 to 80": 14, "80 to 100": 7, "100 to 120": 6, "120 to 140": 3, "over 140": 4}, "percent_of_heat_by_branch": {"1": 23, "2": 31, "3": 25, "4": 2, "5": 3, "6": 2, "7 to 42": 14}, "modes_that_carry_the_most_heat": [{"branch": 3, "at": "q = (1/9, 1/9, 1/9)", "equivalent_wavevectors": 8, "frequency_cm-1": 30, "speed_km_per_s": 4.8, "lifetime_ps": 130, "percent_of_heat": 8.5}, {"branch": 2, "at": "q = (2/9, 2/9, 0)", "equivalent_wavevectors": 12, "frequency_cm-1": 26, "speed_km_per_s": 2.6, "lifetime_ps": 160, "percent_of_heat": 3.6}, {"branch": 2, "at": "q = (2/9, 0, 0)", "equivalent_wavevectors": 6, "frequency_cm-1": 19, "speed_km_per_s": 2.6, "lifetime_ps": 260, "percent_of_heat": 3.6}, {"branch": 1, "at": "q = (2/9, 0, 0)", "equivalent_wavevectors": 6, "frequency_cm-1": 19, "speed_km_per_s": 2.6, "lifetime_ps": 260, "percent_of_heat": 3.6}, {"branch": 3, "at": "q = (1/3, 1/9, 1/9)", "equivalent_wavevectors": 24, "frequency_cm-1": 54, "speed_km_per_s": 4.2, "lifetime_ps": 33, "percent_of_heat": 3.6}, {"branch": 1, "at": "q = (1/3, 1/9, 1/9)", "equivalent_wavevectors": 24, "frequency_cm-1": 30, "speed_km_per_s": 2.4, "lifetime_ps": 88, "percent_of_heat": 3.1}, {"branch": 3, "at": "q = (2/9, 0, 0)", "equivalent_wavevectors": 6, "frequency_cm-1": 33, "speed_km_per_s": 4.5, "lifetime_ps": 73, "percent_of_heat": 3.0}, {"branch": 3, "at": "q = (2/9, 2/9, 0)", "equivalent_wavevectors": 12, "frequency_cm-1": 47, "speed_km_per_s": 4.4, "lifetime_ps": 45, "percent_of_heat": 2.9}], "heat_capacity_weighted_anharmonic_linewidth_percent_of_frequency": 0.56, "cubic_forces_at_classical_thermal_displacements_percent_of_harmonic": 18, "four_phonon_percent_of_heat_carrying_phonons_scattering": 7, "tunnelling_percent_of_conductivity": 2}, "ground_state": {"method": "r²SCAN", "program": "dft", "energy_above_hull_meV_per_atom": 1, "magnetic_order": "antiferromagnetic"}, "notes_on_the_results": {"notes": ["The force constants were fitted to the forces in 28 randomly displaced supercells, without the long-range forces of Born charges, which couldn't be calculated.", "The forces are those of the antiferromagnetic state that was calculated, at 0 K. Its spins then have less symmetry than the crystal, so the fit averages the force constants over their domains, and misses the harmonic forces by 6.5%. Heat that the spins carry is left out, and so is their scattering of phonons. That scattering would lower the lattice's part, above all where the spins are disordered. In our test at 300 K, MnF₂, MnO and MnTe, and NiO and Fe₂O₃ with a U, came out at 0.7 to 1.4 times their measured conductivities, but Cr₂O₃ at 3.4 times.", "The conductivity would be 7% higher without four-phonon scattering, and 1% lower in the relaxation-time approximation.", "Our own correction for the longest sound waves, which phono3py's mesh samples poorly, gives 12% of the conductivity.", "The grains' walls are taken to scatter every phonon. The conductivity in grains includes 0.18 W/(m K) of tunnelling, which was calculated again with the walls' scattering added to the modes' widths.", "By the fitted force constants, the lowest optical mode at Γ is 94 cm⁻¹, with 54% of its kinetic energy on Se (29% on Se1 and 24% on Se2), 20% on Ga and 19% on Cr; and the lowest mode of the waves that double the cell, at L, is 55 cm⁻¹, moving the atoms mostly across the wavevector, with 70% of its kinetic energy on Se (36% on Se2 and 34% on Se1) and 24% on Cr. A mode can be low because its atoms are heavy, so these shares needn't show which atom is held most loosely.", "A separate calculation of its harmonic spectrum, by frozen waves, found no imaginary mode at its own wavevectors.", "The remaining notes are on the crystal's structure and ground state.", "In its magnetic order, a distortion strains the crystal by up to 1.8% and shifts atoms by up to 0.07 Å, which is averaged out in the structure that is given."]}, "run_times": {"this_property": ["Drawing of randomly displaced supercells: 2 s on 4 vCPUs (AMD EPYC).", "r²SCAN single point, 32 runs (spin-polarised): from 3.5 min (84 atoms, 18 k-points) to 29 min (140 atoms, 3×3×3 k-mesh) on 16 vCPUs, summing to 5.0 h.", "PBEsol+U single point, 7 runs (28 atoms, spin-polarised): from 29 s to 83 s (both of those: 3×3×3 k-mesh) on 4 vCPUs (AMD EPYC), summing to 6.4 min.", "PBEsol+U search for the lowest filling of the orbitals (28 atoms, 4 k-points, spin-polarised, light settings): 77 s on 16 vCPUs (AMD EPYC).", "PBEsol+U relaxation (28 atoms, 36 k-points, spin-polarised, 5 steps): 21 s on 16 vCPUs (AMD EPYC).", "PBEsol+U single point with band energies, 2 runs (28 atoms, 64 k-points, spin-polarised): 39 s (bands at 13 k-points) and 61 s (bands at 43 k-points) on 16 vCPUs (AMD EPYC).", "PBEsol+U DFPT permittivity and Born charges with their ground state (28 atoms, 64 k-points, 240-point k-mesh for the field's response in a reduced basis, spin-polarised): 36 min on 32 vCPUs (Intel Xeon).", "PBEsol+U DFPT permittivity and Born charges with their ground state, out of memory (28 atoms, 256 k-points, spin-polarised): 66 s on 32 vCPUs (AMD EPYC).", "phono3py and FourPhonon, phonon Boltzmann transport with three-phonon scattering and randomly sampled four-phonon processes, after a fit of force constants to given forces (14 atoms, 729 three-phonon q-points): 1.7 min on 16 vCPUs (AMD EPYC).", "Together these used 102 vCPU-hours."]}}